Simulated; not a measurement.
{"material": "amorphous CaO on 4H-SiC", "family": "amorphous insulators on GaN and silicon carbide", "design": {"channel": "4H-SiC", "host": "Ca", "guest": null, "share": 0.2, "nitrogen": 0}, "what": "one periodic stack of amorphous CaO and 4H-SiC(0001), with two interfaces", "formula": "Ca52C120H24O64Si120", "method": "Quenched from the melt with the learned potential PET-MAD, and partly relaxed in r²SCAN with the channel's inner planes held. The barriers use this stack's line-up, HSE06 edges for the channel, and dielectric-dependent PBE0 edges for the vibrating glass. The channel is two mirrored halves, whose backs are capped with hydrogen and face each other across a gap.", "check_against_measurements": {"summary": "Barriers for holes were compared with 18 photoemission values from three groups, mostly of simple oxides on GaN. A change of insulator within one group's values was 0.63 eV off, against 1.03 eV for predicting no change, but among the metal oxides alone it was hardly better than predicting no change. Barriers for electrons failed the same check (1.6 eV off, no better than no change), and oxynitrides, the interface's own dipole and the other properties are unchecked.", "properties": {"barrier for holes": {"bar": "missed, with an error in a change of 0.63 eV, where 0.5 was allowed and predicting no change gives 1.03", "least_change_taken_as_resolved": "0.65 eV"}}, "failed": {"barrier for electrons": "an error in a change of 1.63 eV, against a bar of 0.50 and 1.60 for predicting no change"}}, "known_limit": "Against 12 measured cases on GaN and SiC, ten of this method's conduction edges were within about 0.8 eV, as often high as low. MgO's was about 3 eV too low, and that of an oxide of Al and Ti 1.5 eV too high. So a change in the barrier for electrons between insulators was no better than predicting none.", "caveats": ["By our own rule, a cell is partly crystallised if its cations' strongest Bragg peak is over half a perfect crystal's. Glassy ones have 0.15 to 0.4 of it, and some lie between.", "The hybrid's gaps of these glasses can miss those of real films by about 2 eV either way. Silica's is 9.9 eV against a measured 8.9 (Afanas'ev and Stesmans, 2000), and MgO's barriers on GaN are 2.3 eV for holes and 0.1 for electrons, against a measured 1.2 and 2.8 (Supardan and colleagues, 2019)."], "quench_ps": 13.8, "partly_crystallised": false, "strongest_bragg_peak_of_the_cations": 0.376, "barriers_ev": {"electrons": null, "holes": null}, "r2scan_gap_at_one_k_point_ev": 0.168, "largest_force_left_ev_angstrom": 0.125, "structure_from_learned_potential": {"lattice_angstrom": [[9.228, 5.328, 0.0], [-9.228, 5.328, 0.0], [0.0, 0.0, 55.289]], "sites_fractional": [["Si", 0.0005, 0.5036, 0.4963], ["Si", 0.1632, 0.8281, 0.4963], ["Si", 0.0107, 0.0033, 0.4962], ["Si", 0.1638, 0.3375, 0.4966], ["Si", 0.3409, 0.6684, 0.4959], ["Si", 0.3372, 0.1733, 0.4965], ["Si", 0.4974, 0.4985, 0.4967], ["Si", 0.671, 0.8387, 0.4958], ["Si", 0.4943, 0.9986, 0.4953], ["Si", 0.6731, 0.3393, 0.495], ["Si", 0.8291, 0.6704, 0.4958], ["Si", 0.8373, 0.1656, 0.4959], ["C", 0.1706, 0.6663, 0.4847], ["C", 0.329, 0.0006, 0.4848], ["C", 0.1709, 0.1733, 0.4846], ["C", 0.3334, 0.4995, 0.4845], ["C", 0.5033, 0.8369, 0.484], ["C", 0.504, 0.3363, 0.4844], ["C", 0.6622, 0.6675, 0.4844], ["C", 0.8399, 0.0017, 0.4845], ["C", 0.6677, 0.1664, 0.485], ["C", 0.8365, 0.5061, 0.4841], ["C", 0.0001, 0.8326, 0.4843], ["C", 0.9979, 0.3354, 0.4844], ["Si", 0.1673, 0.6665, 0.4505], ["Si", 0.332, 0.0, 0.4505], ["Si", 0.1675, 0.168, 0.4505], ["Si", 0.3333, 0.4996, 0.4504], ["Si", 0.5005, 0.8337, 0.4501], ["Si", 0.5004, 0.334, 0.4503], ["Si", 0.6654, 0.6665, 0.4504], ["Si", 0.8347, 0.0003, 0.4504], ["Si", 0.6669, 0.1664, 0.4505], ["Si", 0.8341, 0.5014, 0.4502], ["Si", 0.0, 0.8331, 0.4503], ["Si", 0.9996, 0.3337, 0.4504], ["C", 0.1667, 0.5, 0.4388], ["C", 0.3333, 0.8333, 0.4388], ["C", 0.1667, 1.0, 0.4388], ["C", 0.3333, 0.3333, 0.4388], ["C", 0.5, 0.6667, 0.4388], ["C", 0.5, 0.1667, 0.4388], ["C", 0.6667, 0.5, 0.4388], ["C", 0.8333, 0.8333, 0.4388], ["C", 0.6667, 1.0, 0.4388], ["C", 0.8333, 0.3333, 0.4388], ["C", 0.0, 0.6667, 0.4388], ["C", 0.0, 0.1667, 0.4388], ["Si", 0.1667, 0.5, 0.4046], ["Si", 0.3333, 0.8333, 0.4046], ["Si", 0.1667, 1.0, 0.4046], ["Si", 0.3333, 0.3333, 0.4046], ["Si", 0.5, 0.6667, 0.4046], ["Si", 0.5, 0.1667, 0.4046], ["Si", 0.6667, 0.5, 0.4046], ["Si", 0.8333, 0.8333, 0.4046], ["Si", 0.6667, 1.0, 0.4046], ["Si", 0.8333, 0.3333, 0.4046], ["Si", 0.0, 0.6667, 0.4046], ["Si", 0.0, 0.1667, 0.4046], ["C", 0.1667, 0.6667, 0.3932], ["C", 0.3333, 0.0, 0.3932], ["C", 0.1667, 0.1667, 0.3932], ["C", 0.3333, 0.5, 0.3932], ["C", 0.5, 0.8333, 0.3932], ["C", 0.5, 0.3333, 0.3932], ["C", 0.6667, 0.6667, 0.3932], ["C", 0.8333, 0.0, 0.3932], ["C", 0.6667, 0.1667, 0.3932], ["C", 0.8333, 0.5, 0.3932], ["C", 0.0, 0.8333, 0.3932], ["C", 0.0, 0.3333, 0.3932], ["Si", 0.1667, 0.6667, 0.359], ["Si", 0.3333, 0.0, 0.359], ["Si", 0.1667, 0.1667, 0.359], ["Si", 0.3333, 0.5, 0.359], ["Si", 0.5, 0.8333, 0.359], ["Si", 0.5, 0.3333, 0.359], ["Si", 0.6667, 0.6667, 0.359], ["Si", 0.8333, 0.0, 0.359], ["Si", 0.6667, 0.1667, 0.359], ["Si", 0.8333, 0.5, 0.359], ["Si", 0.0, 0.8333, 0.359], ["Si", 0.0, 0.3333, 0.359], ["C", 1.0, 0.5, 0.3477], ["C", 0.1667, 0.8333, 0.3477], ["C", 0.0, 0.0, 0.3477], ["C", 0.1667, 0.3333, 0.3477], ["C", 0.3333, 0.6667, 0.3477], ["C", 0.3333, 0.1667, 0.3477], ["C", 0.5, 0.5, 0.3477], ["C", 0.6667, 0.8333, 0.3477], ["C", 0.5, 1.0, 0.3477], ["C", 0.6667, 0.3333, 0.3477], ["C", 0.8333, 0.6667, 0.3477], ["C", 0.8333, 0.1667, 0.3477], ["Si", 1.0, 0.5, 0.3135], ["Si", 0.1667, 0.8333, 0.3135], ["Si", 0.0, 0.0, 0.3135], ["Si", 0.1667, 0.3333, 0.3135], ["Si", 0.3333, 0.6667, 0.3135], ["Si", 0.3333, 0.1667, 0.3135], ["Si", 0.5, 0.5, 0.3135], ["Si", 0.6667, 0.8333, 0.3135], ["Si", 0.5, 1.0, 0.3135], ["Si", 0.6667, 0.3333, 0.3135], ["Si", 0.8333, 0.6667, 0.3135], ["Si", 0.8333, 0.1667, 0.3135], ["C", 0.1667, 0.6667, 0.3021], ["C", 0.3333, 0.0, 0.3021], ["C", 0.1667, 0.1667, 0.3021], ["C", 0.3333, 0.5, 0.3021], ["C", 0.5, 0.8333, 0.3021], ["C", 0.5, 0.3333, 0.3021], ["C", 0.6667, 0.6667, 0.3021], ["C", 0.8333, 0.0, 0.3021], ["C", 0.6667, 0.1667, 0.3021], ["C", 0.8333, 0.5, 0.3021], ["C", 0.0, 0.8333, 0.3021], ["C", 0.0, 0.3333, 0.3021], ["H", 0.1667, 0.6667, 0.2827], ["H", 0.3333, 0.0, 0.2827], ["H", 0.1667, 0.1667, 0.2827], ["H", 0.3333, 0.5, 0.2827], ["H", 0.5, 0.8333, 0.2827], ["H", 0.5, 0.3333, 0.2827], ["H", 0.6667, 0.6667, 0.2827], ["H", 0.8333, 0.0, 0.2827], ["H", 0.6667, 0.1667, 0.2827], ["H", 0.8333, 0.5, 0.2827], ["H", 0.0, 0.8333, 0.2827], ["H", 0.0, 0.3333, 0.2827], ["Si", 0.0091, 0.5062, 0.9982], ["Si", 0.17, 0.8416, 1.0], ["Si", 0.9998, 0.0055, 0.9983], ["Si", 0.1647, 0.3335, 0.9976], ["Si", 0.3364, 0.6668, 0.0082], ["Si", 0.3355, 0.1672, 0.9995], ["Si", 0.5031, 0.5005, 0.9978], ["Si", 0.6684, 0.8331, 0.9987], ["Si", 0.4988, 0.9979, 0.9994], ["Si", 0.6718, 0.3377, 0.9985], ["Si", 0.8404, 0.6708, 0.9982], ["Si", 0.8346, 0.1712, 0.9995], ["C", 0.171, 0.6723, 0.0116], ["C", 0.3362, 0.0023, 0.0119], ["C", 0.168, 0.1695, 0.0106], ["C", 0.3352, 0.4985, 0.0109], ["C", 0.5039, 0.8344, 0.0119], ["C", 0.5033, 0.3365, 0.0106], ["C", 0.6691, 0.6668, 0.0101], ["C", 0.8321, 0.0015, 0.0108], ["C", 0.6655, 0.1673, 0.0109], ["C", 0.8398, 0.504, 0.0103], ["C", 0.0019, 0.838, 0.011], ["C", 0.0029, 0.3376, 0.0109], ["Si", 0.1659, 0.6674, 0.0462], ["Si", 0.3338, 0.0012, 0.0455], ["Si", 0.1662, 0.1667, 0.0448], ["Si", 0.3336, 0.498, 0.0458], ["Si", 0.502, 0.8348, 0.0463], ["Si", 0.5012, 0.3342, 0.0448], ["Si", 0.6677, 0.6664, 0.0447], ["Si", 0.8335, 0.0002, 0.0449], ["Si", 0.6663, 0.1673, 0.045], ["Si", 0.8342, 0.5003, 0.0447], ["Si", 0.0001, 0.8347, 0.045], ["Si", 0.0001, 0.3336, 0.0449], ["C", 0.1667, 0.5, 0.0568], ["C", 0.3333, 0.8333, 0.0568], ["C", 0.1667, 1.0, 0.0568], ["C", 0.3333, 0.3333, 0.0568], ["C", 0.5, 0.6667, 0.0568], ["C", 0.5, 0.1667, 0.0568], ["C", 0.6667, 0.5, 0.0568], ["C", 0.8333, 0.8333, 0.0568], ["C", 0.6667, 1.0, 0.0568], ["C", 0.8333, 0.3333, 0.0568], ["C", 0.0, 0.6667, 0.0568], ["C", 0.0, 0.1667, 0.0568], ["Si", 0.1667, 0.5, 0.0911], ["Si", 0.3333, 0.8333, 0.0911], ["Si", 0.1667, 1.0, 0.0911], ["Si", 0.3333, 0.3333, 0.0911], ["Si", 0.5, 0.6667, 0.0911], ["Si", 0.5, 0.1667, 0.0911], ["Si", 0.6667, 0.5, 0.0911], ["Si", 0.8333, 0.8333, 0.0911], ["Si", 0.6667, 1.0, 0.0911], ["Si", 0.8333, 0.3333, 0.0911], ["Si", 0.0, 0.6667, 0.0911], ["Si", 0.0, 0.1667, 0.0911], ["C", 0.1667, 0.6667, 0.1025], ["C", 0.3333, 0.0, 0.1025], ["C", 0.1667, 0.1667, 0.1025], ["C", 0.3333, 0.5, 0.1025], ["C", 0.5, 0.8333, 0.1025], ["C", 0.5, 0.3333, 0.1025], ["C", 0.6667, 0.6667, 0.1025], ["C", 0.8333, 0.0, 0.1025], ["C", 0.6667, 0.1667, 0.1025], ["C", 0.8333, 0.5, 0.1025], ["C", 0.0, 0.8333, 0.1025], ["C", 0.0, 0.3333, 0.1025], ["Si", 0.1667, 0.6667, 0.1366], ["Si", 0.3333, 0.0, 0.1366], ["Si", 0.1667, 0.1667, 0.1366], ["Si", 0.3333, 0.5, 0.1366], ["Si", 0.5, 0.8333, 0.1366], ["Si", 0.5, 0.3333, 0.1366], ["Si", 0.6667, 0.6667, 0.1366], ["Si", 0.8333, 0.0, 0.1366], ["Si", 0.6667, 0.1667, 0.1366], ["Si", 0.8333, 0.5, 0.1366], ["Si", 0.0, 0.8333, 0.1366], ["Si", 0.0, 0.3333, 0.1366], ["C", 1.0, 0.5, 0.1479], ["C", 0.1667, 0.8333, 0.1479], ["C", 0.0, 0.0, 0.1479], ["C", 0.1667, 0.3333, 0.1479], ["C", 0.3333, 0.6667, 0.1479], ["C", 0.3333, 0.1667, 0.1479], ["C", 0.5, 0.5, 0.1479], ["C", 0.6667, 0.8333, 0.1479], ["C", 0.5, 1.0, 0.1479], ["C", 0.6667, 0.3333, 0.1479], ["C", 0.8333, 0.6667, 0.1479], ["C", 0.8333, 0.1667, 0.1479], ["Si", 1.0, 0.5, 0.1822], ["Si", 0.1667, 0.8333, 0.1822], ["Si", 0.0, 0.0, 0.1822], ["Si", 0.1667, 0.3333, 0.1822], ["Si", 0.3333, 0.6667, 0.1822], ["Si", 0.3333, 0.1667, 0.1822], ["Si", 0.5, 0.5, 0.1822], ["Si", 0.6667, 0.8333, 0.1822], ["Si", 0.5, 1.0, 0.1822], ["Si", 0.6667, 0.3333, 0.1822], ["Si", 0.8333, 0.6667, 0.1822], ["Si", 0.8333, 0.1667, 0.1822], ["C", 0.1667, 0.6667, 0.1936], ["C", 0.3333, 0.0, 0.1936], ["C", 0.1667, 0.1667, 0.1936], ["C", 0.3333, 0.5, 0.1936], ["C", 0.5, 0.8333, 0.1936], ["C", 0.5, 0.3333, 0.1936], ["C", 0.6667, 0.6667, 0.1936], ["C", 0.8333, 0.0, 0.1936], ["C", 0.6667, 0.1667, 0.1936], ["C", 0.8333, 0.5, 0.1936], ["C", 0.0, 0.8333, 0.1936], ["C", 0.0, 0.3333, 0.1936], ["H", 0.1667, 0.6667, 0.2129], ["H", 0.3333, 0.0, 0.2129], ["H", 0.1667, 0.1667, 0.2129], ["H", 0.3333, 0.5, 0.2129], ["H", 0.5, 0.8333, 0.2129], ["H", 0.5, 0.3333, 0.2129], ["H", 0.6667, 0.6667, 0.2129], ["H", 0.8333, 0.0, 0.2129], ["H", 0.6667, 0.1667, 0.2129], ["H", 0.8333, 0.5, 0.2129], ["H", 0.0, 0.8333, 0.2129], ["H", 0.0, 0.3333, 0.2129], ["O", 0.299, 0.0951, 0.8152], ["Ca", 0.4585, 0.0336, 0.8987], ["Ca", 0.4937, 0.4193, 0.6032], ["Ca", 0.5699, 0.6306, 0.8521], ["Ca", 0.9733, 0.3392, 0.5521], ["O", 0.5725, 0.3007, 0.6287], ["O", 0.4847, 0.9684, 0.9706], ["O", 0.3628, 0.6736, 0.5252], ["O", 0.3501, 0.8574, 0.5767], ["Ca", 0.5255, 0.248, 0.8275], ["O", 0.1672, 0.4426, 0.8217], ["O", 0.9135, 0.3419, 0.63], ["Ca", 0.4136, 0.2814, 0.8783], ["O", 0.8361, 0.1814, 0.9705], ["O", 0.4666, 0.4051, 0.8407], ["Ca", 0.1729, 0.964, 0.8483], ["O", 0.7063, 0.1589, 0.9191], ["O", 0.0267, 0.8691, 0.5763], ["Ca", 0.3191, 0.3055, 0.9464], ["O", 0.9311, 0.3428, 0.7797], ["Ca", 0.5756, 0.8721, 0.788], ["O", 0.1495, 0.3468, 0.5258], ["O", 0.0317, 0.5387, 0.5788], ["Ca", 0.7915, 0.0117, 0.9445], ["Ca", 0.2008, 0.6643, 0.5486], ["O", 0.3494, 0.1882, 0.526], ["Ca", 0.5116, 0.8527, 0.5496], ["O", 0.6944, 0.5383, 0.5781], ["O", 0.5876, 0.0946, 0.8052], ["Ca", 0.6375, 0.6664, 0.55], ["Ca", 0.2191, 0.9961, 0.5487], ["O", 0.4143, 0.2094, 0.916], ["O", 0.8505, 0.8692, 0.9209], ["Ca", 0.1733, 0.3748, 0.8627], ["O", 0.9292, 0.9752, 0.6226], ["O", 0.3639, 0.2187, 0.5794], ["Ca", 0.0336, 0.8771, 0.6494], ["O", 0.9898, 0.0094, 0.9692], ["Ca", 0.3237, 0.6865, 0.8311], ["Ca", 0.4159, 0.0585, 0.7123], ["Ca", 0.1322, 0.444, 0.6054], ["O", 0.3224, 0.8621, 0.8571], ["Ca", 0.4552, 0.7633, 0.6038], ["O", 0.1729, 0.8403, 0.9709], ["O", 0.849, 0.68, 0.9688], ["Ca", 0.2392, 0.2696, 0.8098], ["Ca", 0.8444, 0.9485, 0.8298], ["O", 0.6895, 0.3484, 0.5245], ["Ca", 0.0269, 0.8678, 0.9463], ["O", 0.9994, 0.5107, 0.526], ["Ca", 0.8036, 0.2616, 0.8827], ["Ca", 0.5721, 0.9998, 0.8444], ["O", 0.5729, 0.9863, 0.6243], ["Ca", 0.6844, 0.1863, 0.6482], ["O", 0.8105, 0.6745, 0.5249], ["O", 0.0392, 0.5288, 0.9694], ["O", 0.1762, 0.1563, 0.8705], ["O", 0.8208, 0.1096, 0.8547], ["Ca", 0.3544, 0.9859, 0.7872], ["Ca", 0.2696, 0.3415, 0.5561], ["O", 0.3665, 0.5223, 0.5871], ["O", 0.5662, 0.1892, 0.8649], ["Ca", 0.9267, 0.2765, 0.8191], ["Ca", 0.5174, 0.1538, 0.9479], ["O", 0.9338, 0.6701, 0.625], ["Ca", 0.1745, 0.5047, 0.7817], ["O", 0.995, 0.1235, 0.8062], ["O", 0.0375, 0.0072, 0.5251], ["O", 0.6802, 0.8516, 0.5255], ["Ca", 0.2303, 0.675, 0.8865], ["Ca", 0.4001, 0.203, 0.6624], ["O", 0.8416, 0.1581, 0.526], ["Ca", 0.9707, 0.1595, 0.7681], ["O", 0.0337, 0.4403, 0.8831], ["Ca", 0.8274, 0.7717, 0.6012], ["O", 0.7092, 0.2149, 0.5808], ["O", 0.488, 0.4874, 0.5266], ["O", 0.0428, 0.2173, 0.5787], ["O", 0.654, 0.8259, 0.9694], ["Ca", 0.131, 0.0825, 0.6007], ["Ca", 0.8682, 0.3578, 0.9471], ["Ca", 0.6799, 0.6706, 0.9466], ["O", 0.1745, 0.3442, 0.9688], ["O", 0.2532, 0.0037, 0.628], ["Ca", 0.8863, 0.9984, 0.5505], ["O", 0.732, 0.0242, 0.7616], ["Ca", 0.3608, 0.2782, 0.7418], ["O", 0.6846, 0.8582, 0.5784], ["Ca", 0.8039, 0.0835, 0.6048], ["Ca", 0.9434, 0.9947, 0.8847], ["O", 0.3417, 0.1612, 0.9704], ["Ca", 0.8069, 0.4287, 0.6039], ["Ca", 0.6618, 0.1614, 0.5429], ["O", 0.9259, 0.853, 0.855], ["O", 0.3289, 0.755, 0.79], ["O", 0.152, 0.8084, 0.5259], ["Ca", 0.4717, 0.0954, 0.6013], ["O", 0.5021, 0.0805, 0.6746], ["O", 0.3125, 0.8262, 0.9177], ["Ca", 0.3529, 0.8792, 0.6518], ["O", 0.2297, 0.3277, 0.7679], ["O", 0.6808, 0.3412, 0.969], ["Ca", 0.9209, 0.6345, 0.5525], ["O", 0.2418, 0.6656, 0.6262], ["Ca", 0.539, 0.346, 0.5497], ["Ca", 0.1425, 0.7707, 0.6015], ["Ca", 0.6933, 0.1997, 0.7688], ["O", 0.1422, 0.7827, 0.6704], ["O", 0.3662, 0.5963, 0.8673], ["O", 0.4795, 0.9919, 0.5248], ["O", 0.4954, 0.4981, 0.9682], ["O", 0.5905, 0.8069, 0.8266], ["Ca", 0.2955, 0.7527, 0.9543], ["O", 0.4517, 0.1339, 0.7522], ["Ca", 0.0378, 0.5769, 0.6506], ["O", 0.3531, 0.2141, 0.7025]]}, "structure_after_r2scan": {"lattice_angstrom": [[9.228, 5.328, 0.0], [-9.228, 5.328, 0.0], [0.0, 0.0, 55.289]], "sites_fractional": [["Si", 0.0009, 0.5011, 0.4954], ["Si", 0.1639, 0.8284, 0.4955], ["Si", 0.0081, 0.0018, 0.4958], ["Si", 0.1651, 0.3349, 0.4963], ["Si", 0.338, 0.6661, 0.4961], ["Si", 0.3338, 0.169, 0.496], ["Si", 0.4961, 0.4962, 0.4968], ["Si", 0.6689, 0.8367, 0.4959], ["Si", 0.4938, 0.9979, 0.4955], ["Si", 0.6734, 0.3397, 0.4954], ["Si", 0.8317, 0.6719, 0.496], ["Si", 0.8374, 0.1637, 0.4956], ["C", 0.1698, 0.6652, 0.4845], ["C", 0.3298, 0.9997, 0.4845], ["C", 0.1694, 0.1708, 0.4844], ["C", 0.3333, 0.4987, 0.4847], ["C", 0.5015, 0.8353, 0.4845], ["C", 0.5031, 0.3341, 0.4849], ["C", 0.6625, 0.6659, 0.485], ["C", 0.8376, 0.9993, 0.4845], ["C", 0.6679, 0.1667, 0.4857], ["C", 0.8363, 0.5055, 0.4844], ["C", 0.0002, 0.8328, 0.4841], ["C", 0.9987, 0.3331, 0.4844], ["Si", 0.1673, 0.6662, 0.4502], ["Si", 0.3322, 0.9998, 0.4503], ["Si", 0.1672, 0.1675, 0.4503], ["Si", 0.3333, 0.4996, 0.4504], ["Si", 0.5, 0.8333, 0.4502], ["Si", 0.5004, 0.3337, 0.4504], ["Si", 0.6654, 0.6662, 0.4505], ["Si", 0.8343, 0.9997, 0.4502], ["Si", 0.6669, 0.1666, 0.4505], ["Si", 0.8339, 0.5014, 0.4502], ["Si", 0.9999, 0.8331, 0.4502], ["Si", 0.9998, 0.3331, 0.4502], ["C", 0.1667, 0.5, 0.4388], ["C", 0.3333, 0.8333, 0.4388], ["C", 0.1667, 1.0, 0.4388], ["C", 0.3333, 0.3333, 0.4388], ["C", 0.5, 0.6667, 0.4388], ["C", 0.5, 0.1667, 0.4388], ["C", 0.6667, 0.5, 0.4388], ["C", 0.8333, 0.8333, 0.4388], ["C", 0.6667, 1.0, 0.4388], ["C", 0.8333, 0.3333, 0.4388], ["C", 0.0, 0.6667, 0.4388], ["C", 0.0, 0.1667, 0.4388], ["Si", 0.1667, 0.5, 0.4046], ["Si", 0.3333, 0.8333, 0.4046], ["Si", 0.1667, 1.0, 0.4046], ["Si", 0.3333, 0.3333, 0.4046], ["Si", 0.5, 0.6667, 0.4046], ["Si", 0.5, 0.1667, 0.4046], ["Si", 0.6667, 0.5, 0.4046], ["Si", 0.8333, 0.8333, 0.4046], ["Si", 0.6667, 1.0, 0.4046], ["Si", 0.8333, 0.3333, 0.4046], ["Si", 0.0, 0.6667, 0.4046], ["Si", 0.0, 0.1667, 0.4046], ["C", 0.1667, 0.6667, 0.3932], ["C", 0.3333, 0.0, 0.3932], ["C", 0.1667, 0.1667, 0.3932], ["C", 0.3333, 0.5, 0.3932], ["C", 0.5, 0.8333, 0.3932], ["C", 0.5, 0.3333, 0.3932], ["C", 0.6667, 0.6667, 0.3932], ["C", 0.8333, 0.0, 0.3932], ["C", 0.6667, 0.1667, 0.3932], ["C", 0.8333, 0.5, 0.3932], ["C", 0.0, 0.8333, 0.3932], ["C", 0.0, 0.3333, 0.3932], ["Si", 0.1667, 0.6667, 0.359], ["Si", 0.3333, 0.0, 0.359], ["Si", 0.1667, 0.1667, 0.359], ["Si", 0.3333, 0.5, 0.359], ["Si", 0.5, 0.8333, 0.359], ["Si", 0.5, 0.3333, 0.359], ["Si", 0.6667, 0.6667, 0.359], ["Si", 0.8333, 0.0, 0.359], ["Si", 0.6667, 0.1667, 0.359], ["Si", 0.8333, 0.5, 0.359], ["Si", 0.0, 0.8333, 0.359], ["Si", 0.0, 0.3333, 0.359], ["C", 1.0, 0.5, 0.3477], ["C", 0.1667, 0.8333, 0.3477], ["C", 0.0, 0.0, 0.3477], ["C", 0.1667, 0.3333, 0.3477], ["C", 0.3333, 0.6667, 0.3477], ["C", 0.3333, 0.1667, 0.3477], ["C", 0.5, 0.5, 0.3477], ["C", 0.6667, 0.8333, 0.3477], ["C", 0.5, 1.0, 0.3477], ["C", 0.6667, 0.3333, 0.3477], ["C", 0.8333, 0.6667, 0.3477], ["C", 0.8333, 0.1667, 0.3477], ["Si", 1.0, 0.5, 0.3135], ["Si", 0.1667, 0.8333, 0.3135], ["Si", 0.0, 0.0, 0.3135], ["Si", 0.1667, 0.3333, 0.3135], ["Si", 0.3333, 0.6667, 0.3135], ["Si", 0.3333, 0.1667, 0.3135], ["Si", 0.5, 0.5, 0.3135], ["Si", 0.6667, 0.8333, 0.3135], ["Si", 0.5, 1.0, 0.3135], ["Si", 0.6667, 0.3333, 0.3135], ["Si", 0.8333, 0.6667, 0.3135], ["Si", 0.8333, 0.1667, 0.3135], ["C", 0.1667, 0.6667, 0.3021], ["C", 0.3333, 0.0, 0.3021], ["C", 0.1667, 0.1667, 0.3021], ["C", 0.3333, 0.5, 0.3021], ["C", 0.5, 0.8333, 0.3021], ["C", 0.5, 0.3333, 0.3021], ["C", 0.6667, 0.6667, 0.3021], ["C", 0.8333, 0.0, 0.3021], ["C", 0.6667, 0.1667, 0.3021], ["C", 0.8333, 0.5, 0.3021], ["C", 0.0, 0.8333, 0.3021], ["C", 0.0, 0.3333, 0.3021], ["H", 0.1667, 0.6667, 0.2827], ["H", 0.3333, 0.0, 0.2827], ["H", 0.1667, 0.1667, 0.2827], ["H", 0.3333, 0.5, 0.2827], ["H", 0.5, 0.8333, 0.2827], ["H", 0.5, 0.3333, 0.2827], ["H", 0.6667, 0.6667, 0.2827], ["H", 0.8333, 0.0, 0.2827], ["H", 0.6667, 0.1667, 0.2827], ["H", 0.8333, 0.5, 0.2827], ["H", 0.0, 0.8333, 0.2827], ["H", 0.0, 0.3333, 0.2827], ["Si", 0.0046, 0.5026, 0.9988], ["Si", 0.1668, 0.8394, 0.9998], ["Si", 0.9976, 0.0037, 0.9984], ["Si", 0.1619, 0.3326, 0.9982], ["Si", 0.3349, 0.6653, 0.0082], ["Si", 0.3331, 0.1647, 0.0001], ["Si", 0.4982, 0.4959, 0.9984], ["Si", 0.6649, 0.8292, 0.9993], ["Si", 0.494, 0.9928, 0.9992], ["Si", 0.6683, 0.3345, 0.9987], ["Si", 0.8364, 0.6676, 0.9987], ["Si", 0.8311, 0.1675, 0.9994], ["C", 0.1685, 0.6699, 0.0113], ["C", 0.3331, 0.9993, 0.0118], ["C", 0.1659, 0.168, 0.0106], ["C", 0.3323, 0.4967, 0.0111], ["C", 0.5018, 0.8325, 0.0121], ["C", 0.501, 0.3335, 0.0108], ["C", 0.6659, 0.6633, 0.0103], ["C", 0.8301, 0.9993, 0.0107], ["C", 0.6624, 0.164, 0.0105], ["C", 0.8363, 0.5011, 0.0104], ["C", 0.9992, 0.8358, 0.0108], ["C", 0.999, 0.3342, 0.0109], ["Si", 0.166, 0.6672, 0.0462], ["Si", 0.3333, 0.0005, 0.0455], ["Si", 0.1657, 0.1664, 0.0448], ["Si", 0.3332, 0.4981, 0.046], ["Si", 0.5015, 0.8344, 0.0464], ["Si", 0.501, 0.3337, 0.045], ["Si", 0.6671, 0.6657, 0.0448], ["Si", 0.8331, 0.9997, 0.0449], ["Si", 0.6654, 0.1664, 0.0448], ["Si", 0.8334, 0.4996, 0.0448], ["Si", 0.9998, 0.8346, 0.0449], ["Si", 0.9992, 0.3328, 0.045], ["C", 0.1667, 0.5, 0.0568], ["C", 0.3333, 0.8333, 0.0568], ["C", 0.1667, 1.0, 0.0568], ["C", 0.3333, 0.3333, 0.0568], ["C", 0.5, 0.6667, 0.0568], ["C", 0.5, 0.1667, 0.0568], ["C", 0.6667, 0.5, 0.0568], ["C", 0.8333, 0.8333, 0.0568], ["C", 0.6667, 1.0, 0.0568], ["C", 0.8333, 0.3333, 0.0568], ["C", 0.0, 0.6667, 0.0568], ["C", 0.0, 0.1667, 0.0568], ["Si", 0.1667, 0.5, 0.0911], ["Si", 0.3333, 0.8333, 0.0911], ["Si", 0.1667, 1.0, 0.0911], ["Si", 0.3333, 0.3333, 0.0911], ["Si", 0.5, 0.6667, 0.0911], ["Si", 0.5, 0.1667, 0.0911], ["Si", 0.6667, 0.5, 0.0911], ["Si", 0.8333, 0.8333, 0.0911], ["Si", 0.6667, 1.0, 0.0911], ["Si", 0.8333, 0.3333, 0.0911], ["Si", 0.0, 0.6667, 0.0911], ["Si", 0.0, 0.1667, 0.0911], ["C", 0.1667, 0.6667, 0.1025], ["C", 0.3333, 0.0, 0.1025], ["C", 0.1667, 0.1667, 0.1025], ["C", 0.3333, 0.5, 0.1025], ["C", 0.5, 0.8333, 0.1025], ["C", 0.5, 0.3333, 0.1025], ["C", 0.6667, 0.6667, 0.1025], ["C", 0.8333, 0.0, 0.1025], ["C", 0.6667, 0.1667, 0.1025], ["C", 0.8333, 0.5, 0.1025], ["C", 0.0, 0.8333, 0.1025], ["C", 0.0, 0.3333, 0.1025], ["Si", 0.1667, 0.6667, 0.1366], ["Si", 0.3333, 0.0, 0.1366], ["Si", 0.1667, 0.1667, 0.1366], ["Si", 0.3333, 0.5, 0.1366], ["Si", 0.5, 0.8333, 0.1366], ["Si", 0.5, 0.3333, 0.1366], ["Si", 0.6667, 0.6667, 0.1366], ["Si", 0.8333, 0.0, 0.1366], ["Si", 0.6667, 0.1667, 0.1366], ["Si", 0.8333, 0.5, 0.1366], ["Si", 0.0, 0.8333, 0.1366], ["Si", 0.0, 0.3333, 0.1366], ["C", 1.0, 0.5, 0.1479], ["C", 0.1667, 0.8333, 0.1479], ["C", 0.0, 0.0, 0.1479], ["C", 0.1667, 0.3333, 0.1479], ["C", 0.3333, 0.6667, 0.1479], ["C", 0.3333, 0.1667, 0.1479], ["C", 0.5, 0.5, 0.1479], ["C", 0.6667, 0.8333, 0.1479], ["C", 0.5, 1.0, 0.1479], ["C", 0.6667, 0.3333, 0.1479], ["C", 0.8333, 0.6667, 0.1479], ["C", 0.8333, 0.1667, 0.1479], ["Si", 1.0, 0.5, 0.1822], ["Si", 0.1667, 0.8333, 0.1822], ["Si", 0.0, 0.0, 0.1822], ["Si", 0.1667, 0.3333, 0.1822], ["Si", 0.3333, 0.6667, 0.1822], ["Si", 0.3333, 0.1667, 0.1822], ["Si", 0.5, 0.5, 0.1822], ["Si", 0.6667, 0.8333, 0.1822], ["Si", 0.5, 1.0, 0.1822], ["Si", 0.6667, 0.3333, 0.1822], ["Si", 0.8333, 0.6667, 0.1822], ["Si", 0.8333, 0.1667, 0.1822], ["C", 0.1667, 0.6667, 0.1936], ["C", 0.3333, 0.0, 0.1936], ["C", 0.1667, 0.1667, 0.1936], ["C", 0.3333, 0.5, 0.1936], ["C", 0.5, 0.8333, 0.1936], ["C", 0.5, 0.3333, 0.1936], ["C", 0.6667, 0.6667, 0.1936], ["C", 0.8333, 0.0, 0.1936], ["C", 0.6667, 0.1667, 0.1936], ["C", 0.8333, 0.5, 0.1936], ["C", 0.0, 0.8333, 0.1936], ["C", 0.0, 0.3333, 0.1936], ["H", 0.1667, 0.6667, 0.2129], ["H", 0.3333, 0.0, 0.2129], ["H", 0.1667, 0.1667, 0.2129], ["H", 0.3333, 0.5, 0.2129], ["H", 0.5, 0.8333, 0.2129], ["H", 0.5, 0.3333, 0.2129], ["H", 0.6667, 0.6667, 0.2129], ["H", 0.8333, 0.0, 0.2129], ["H", 0.6667, 0.1667, 0.2129], ["H", 0.8333, 0.5, 0.2129], ["H", 0.0, 0.8333, 0.2129], ["H", 0.0, 0.3333, 0.2129], ["O", 0.2015, 0.9883, 0.8127], ["Ca", 0.4151, 0.9778, 0.9041], ["Ca", 0.4806, 0.3986, 0.6033], ["Ca", 0.4895, 0.5323, 0.8491], ["Ca", 0.9862, 0.3315, 0.55], ["O", 0.5548, 0.28, 0.6293], ["O", 0.4754, 0.9593, 0.9703], ["O", 0.3517, 0.6684, 0.5258], ["O", 0.3377, 0.8371, 0.5781], ["Ca", 0.4266, 0.1371, 0.8263], ["O", 0.0756, 0.3382, 0.8192], ["O", 0.8979, 0.3307, 0.6318], ["Ca", 0.3317, 0.1867, 0.8775], ["O", 0.8303, 0.1756, 0.9701], ["O", 0.3822, 0.3052, 0.8383], ["Ca", 0.0816, 0.8581, 0.8467], ["O", 0.656, 0.1067, 0.9186], ["O", 0.0185, 0.8658, 0.5782], ["Ca", 0.2995, 0.2909, 0.9477], ["O", 0.8352, 0.2396, 0.7774], ["Ca", 0.4845, 0.7744, 0.7867], ["O", 0.1546, 0.3405, 0.5258], ["O", 0.0141, 0.5202, 0.5784], ["Ca", 0.7724, 0.9974, 0.9452], ["Ca", 0.1858, 0.667, 0.5478], ["O", 0.3378, 0.1767, 0.5258], ["Ca", 0.5022, 0.8459, 0.5492], ["O", 0.6768, 0.5152, 0.5781], ["O", 0.4906, 0.9907, 0.8027], ["Ca", 0.6402, 0.6609, 0.5489], ["Ca", 0.1933, 0.9871, 0.5481], ["O", 0.3694, 0.1603, 0.916], ["O", 0.8242, 0.8432, 0.9217], ["Ca", 0.096, 0.2842, 0.8607], ["O", 0.9151, 0.957, 0.6239], ["O", 0.3488, 0.2008, 0.5797], ["Ca", 0.0241, 0.8652, 0.6505], ["O", 0.9882, 0.0086, 0.969], ["Ca", 0.234, 0.5826, 0.8283], ["Ca", 0.3138, 0.958, 0.7056], ["Ca", 0.1103, 0.4232, 0.6056], ["O", 0.2239, 0.7502, 0.8517], ["Ca", 0.4366, 0.7389, 0.6033], ["O", 0.1668, 0.8359, 0.9705], ["O", 0.8422, 0.6742, 0.9691], ["Ca", 0.1422, 0.1625, 0.8075], ["Ca", 0.7548, 0.8537, 0.8294], ["O", 0.6921, 0.3539, 0.5257], ["Ca", 0.0142, 0.8591, 0.947], ["O", 0.9992, 0.5013, 0.5253], ["Ca", 0.7357, 0.1868, 0.8815], ["Ca", 0.478, 0.8967, 0.8445], ["O", 0.5565, 0.9651, 0.6248], ["Ca", 0.664, 0.1658, 0.6491], ["O", 0.8198, 0.6796, 0.5255], ["O", 0.0309, 0.5232, 0.9696], ["O", 0.0965, 0.0619, 0.868], ["O", 0.7364, 0.0222, 0.8531], ["Ca", 0.2588, 0.8809, 0.7845], ["Ca", 0.2647, 0.3338, 0.5572], ["O", 0.3447, 0.4948, 0.5908], ["O", 0.4747, 0.0858, 0.8645], ["Ca", 0.8339, 0.1764, 0.8172], ["Ca", 0.5076, 0.1474, 0.949], ["O", 0.924, 0.6571, 0.6267], ["Ca", 0.0802, 0.401, 0.7791], ["O", 0.8988, 0.0212, 0.8041], ["O", 0.0285, 0.0054, 0.525], ["O", 0.6743, 0.8471, 0.5258], ["Ca", 0.166, 0.5951, 0.8851], ["Ca", 0.3693, 0.1688, 0.6612], ["O", 0.8427, 0.1541, 0.5259], ["Ca", 0.875, 0.0565, 0.7661], ["O", 0.9673, 0.358, 0.8814], ["Ca", 0.8183, 0.7562, 0.6011], ["O", 0.6871, 0.193, 0.5816], ["O", 0.4858, 0.4817, 0.5271], ["O", 0.0303, 0.2024, 0.579], ["O", 0.6472, 0.8171, 0.97], ["Ca", 0.1171, 0.0685, 0.6013], ["Ca", 0.8634, 0.3541, 0.9482], ["Ca", 0.6658, 0.656, 0.948], ["O", 0.1684, 0.3465, 0.9692], ["O", 0.2383, 0.9868, 0.6291], ["Ca", 0.8759, 0.9873, 0.5503], ["O", 0.6387, 0.9217, 0.7596], ["Ca", 0.2625, 0.173, 0.7386], ["O", 0.6727, 0.841, 0.5792], ["Ca", 0.7827, 0.0563, 0.6048], ["Ca", 0.8699, 0.9131, 0.8835], ["O", 0.3381, 0.1579, 0.971], ["Ca", 0.7894, 0.4068, 0.6047], ["Ca", 0.6664, 0.1607, 0.5425], ["O", 0.8349, 0.7553, 0.8542], ["O", 0.2377, 0.6498, 0.7872], ["O", 0.1561, 0.8129, 0.5249], ["Ca", 0.4559, 0.0739, 0.6005], ["O", 0.4751, 0.0532, 0.6743], ["O", 0.2628, 0.7526, 0.9158], ["Ca", 0.3417, 0.8603, 0.6499], ["O", 0.1329, 0.2214, 0.7654], ["O", 0.6766, 0.3368, 0.969], ["Ca", 0.8665, 0.5562, 0.5498], ["O", 0.2223, 0.6461, 0.6267], ["Ca", 0.5166, 0.322, 0.5486], ["Ca", 0.1221, 0.749, 0.6005], ["Ca", 0.5957, 0.0954, 0.7659], ["O", 0.1439, 0.7762, 0.6737], ["O", 0.2915, 0.5038, 0.8652], ["O", 0.4818, 0.9947, 0.5253], ["O", 0.4833, 0.4861, 0.9688], ["O", 0.5041, 0.7106, 0.8248], ["Ca", 0.2629, 0.7184, 0.9551], ["O", 0.3511, 0.0279, 0.7485], ["Ca", 0.0261, 0.5634, 0.6515], ["O", 0.2661, 0.1307, 0.6984]]}, "definitions": "The barrier for holes is the channel's valence edge less the insulator's, and that for electrons is the insulator's conduction edge less the channel's. By our own rule, the glass's valence edge passes over one filled level for every 20 anions, which in oxides usually puts it 0.2 to 0.7 eV under the highest, and with nitrogen can put it further. Its conduction edge passes over up to as many empty levels that are spread over fewer than ten atoms.", "notes_on_the_results": {"why_null": "Most of this design's stacks have no gap, so charge can cross their interfaces and pin the line-up. The mean barriers are left null, as are those of each stack with no gap."}, "run_times": ["r²SCAN and HSE06 on the channel's crystal (8 atoms): 8 s on 16 vCPUs (Intel Xeon).", "melt, quench and vibrations of the glass with PET-MAD, 6 runs (112 atoms): 1,870 to 2,284 s each on 4 vCPUs (AMD EPYC).", "r²SCAN relaxation of the glass in the DFT code, 6 runs (112 atoms): 133 to 741 s each on 16 vCPUs (AMD EPYC).", "levels of the glass in the DFT code, once with HSE06 and twice with dielectric-dependent PBE0, 6 runs (112 atoms): 326 to 710 s each on 16 vCPUs (AMD EPYC, Intel Xeon).", "melt and quench of the insulator on the channel with PET-MAD, 10 runs (284 atoms): 600 to 3,701 s each on 16 vCPUs (AMD EPYC, Intel Xeon).", "r²SCAN relaxation of the stack in the DFT code, 10 runs (380 atoms): 339 to 918 s each on 16 vCPUs (AMD EPYC, Intel Xeon)."]}